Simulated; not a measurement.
{"formula": "Ba2CaTe2", "space_group": "P4/mbm", "property": "electric field gradients and quadrupole couplings", "method": {"name": "r²SCAN+rVV10", "program": "dft", "known_error": "In our tests on 74 crystals, 83 quadrupole couplings of various elements lay typically 10% from the measured ones, and within 25% four times in five, though small ones can be far off."}, "notes": ["The gradients are for atoms at rest. Vzz is the tensor's principal value of largest size. A coupling is the size of eQVzz/h, for the isotope's tabulated quadrupole moment Q (Stone, IAEA, INDC(NDS)-0833, 2021).", "Spin–orbit coupling is left out, which can move the gradients at and beside Te. In our tests it moved some heavy elements' by next to nothing, and Bi's in Bi₂Se₃ by over half."], "caution": "Some of these results are doubtful; see the notes after them.", "values": {"sites": {"Ba": {"Vzz_1e21_V_per_m2": -4.78, "asymmetry": 0.83, "Vzz_axis": "along c", "isotope": "137Ba", "quadrupole_coupling_size_MHz": 27.3, "highest_NQR_line_MHz": 15.1}, "Ca": {"Vzz_1e21_V_per_m2": -2.63, "asymmetry": 0.0, "isotope": "43Ca", "quadrupole_coupling_size_MHz": 2.59, "highest_NQR_line_MHz": 0.555}, "Te": {"Vzz_1e21_V_per_m2": 7.78, "asymmetry": 0.79}}}, "structure": {"cell": {"a": 8.926, "c": 4.787}, "sites": [["Ba", "4g", 0.1501, 0.6501, 0], ["Ca", "2b", 0, 0, 0.5], ["Te", "4h", 0.3419, 0.8419, 0.5]], "relaxed_in": "r²SCAN+rVV10", "starting_structure": "a calculated one from the Alexandria database"}, "ground_state": {"method": "r²SCAN+rVV10", "program": "dft", "energy_above_hull_meV_per_atom": 71, "magnetic_order": "none"}, "notes_on_the_results": {"notes": ["At Ca and Te, a coarser mesh of k-points may change the gradient by up to a quarter, or by 0.04 × 10²¹ V/m² where it is small.", "Where the asymmetry is near 1, Vzz's sign and axis say little.", "The remaining notes are on the crystal's structure and ground state.", "The ground state's bands, in r²SCAN+rVV10, touch or overlap only slightly, and that functional can close a real gap."]}, "run_times": {"this_property": ["r²SCAN+rVV10 single point with electric field gradients, 2 runs (10 atoms): 11 s (450 k-points) and 12 s (1,078 k-points) on 16 vCPUs (AMD EPYC)."]}}